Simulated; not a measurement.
{"step": "CH3CH(CH3)NC(CH3)N* + O* → CH3C(CH3)NC(CH3)N* + OH*", "face": "Cu(111)", "about": "Part of a network of reactions for the thermal atomic layer deposition of Cu on itself. The slab was cut from the crystal at rev-vdW-DF2's lattice (a = 3.608 Å), and is 6.2 Å thick, with its lowest 50% of atoms held. In rev-vdW-DF2's tests of this slab with Cl, CO and an adatom, a finer k-mesh than the energies' moved an energy of adsorption by up to 0.02 eV (1.4%), a wider cell (where the site was the same) by 0.03 eV (2.2%), and more held layers by 0.04 eV (3.0%), where the percentages are of those energies' mean size.", "method": "Plane-wave PAW DFT in our DFT code. rev-vdW-DF2 made the structures and vibrations, from starts that learned potentials proposed, and r²SCAN+rVV10, optB88-vdW and RPBE are single points on those structures. optB88-vdW is close kin to rev-vdW-DF2, so their agreement shows little, and RPBE has no dispersion, so it binds large fragments too weakly. A star marks what is adsorbed. Each fragment is alone in its cell on a clean face, where a film that grows is crowded and rough. Energies are electronic, with no zero-point energy unless they say so. The slab is Cu64, with its lowest 32 atoms held, in a cell of 0.90 nm² by 25 Å, with a dipole correction. Its k-mesh is 2×2 shifted for structures and 4×4 shifted for energies, which are extrapolated from a Gaussian smearing of 0.2 eV. Each energy had a search for lower electronic states. rev-vdW-DF2's also tested for a magnet, and the other methods have spin only where it found one. Wavenumbers are with the slab held still, so by the reduced mass the stretch of a bond to one of its atoms is too low, by up to about half where that atom is much the lighter. Reactants and products are each at their lowest found, and apart, from runs that aren't among those timed here. Atoms count as bonded within 1.22 times the sum of their covalent radii plus 0.1 Å, and hollows of different stacking aren't told apart.", "search": "The learned potential PET-MAD began 18 scans and 40 guesses with the bonds half made, and refined the lowest, which it also tried at 24 other places. Another learned potential climbed from 32 copies of the lowest tops. DFT tried 3 of the lowest paths, and a lower one may exist. Moves between sites and conformers are taken to be faster than the step. One calculator jumped between all these structures, which is the likely cause of any warning on its trajectory's energy.", "known_errors": ["Against 15 barriers of small molecules on Ru, Rh, Ir and NiAl, derived from measurements (three are those of functionals that match molecular beams, one of them RPBE), the mean absolute error was 0.41 eV (46% of the mean size) in rev-vdW-DF2, 0.50 (55%) in r²SCAN+rVV10, 0.35 (39%) in optB88-vdW and 0.16 (18%) in RPBE. On average rev-vdW-DF2 put the 7 from the gas 0.56 eV (77%) too low, the 5 splittings on the surface 0.29 eV (31%) too low and the 3 recombinations 0.28 eV (22%) too high. In rev-vdW-DF2, 29 differences between them of over 0.2 eV (0.87 on average) were 58% off, and 86% had the right sign. So rev-vdW-DF2 missed our pass mark (0.2 eV and 25%, with differences under 50% off and 85% right in sign). RPBE met it. Trends between faces are barely tested. No measured case had a halogen, a precursor or a large ligand, or was on Mo or a silicide.", "A random 162 steps were searched again on PET-MAD alone, about three times as hard and from another seed. In rev-vdW-DF2 its top was over 0.1 eV lower (about 14% of a typical barrier) in 24, and that much higher in 11. Only 10 of the lower ones were converged saddles that lead to the products, and those were at most 0.5 eV lower.", "As a test of the program alone, VASP made r²SCAN+rVV10 single points on the same structures for 1099 steps of smaller fragments without spin. Its barriers differed from our DFT code's by a mean 0.004 eV (0.6% of their mean size), and by at most 0.03."], "outcome": "The top is a saddle that was converged on DFT's forces, with a negative curvature along its mode. DFT relaxations from its two sides gave the structures before and after it. Those could stop at 0.05 eV/Å, so either may be a shelf and no true minimum.", "top_above_the_reactants_eV": {"rev-vdW-DF2": 0.92, "r²SCAN+rVV10": 1.07, "optB88-vdW": 0.97, "RPBE": 0.97, "range": "0.15 eV, 15% of their mean size (0.15 eV without RPBE)"}, "reaction_energy_eV": {"rev-vdW-DF2": -0.13, "r²SCAN+rVV10": -0.06, "optB88-vdW": -0.12, "RPBE": -0.32, "range": "0.26 eV, 165% of their mean size (0.07 eV without RPBE)", "signs": "agree"}, "rates": {"about": "By transition-state theory, at kT/h over the highest in free energy of the top and the two sides, with no tunnelling, diffusion or count of equivalent paths. Where two fragments meet, a constant is per site, and is to be multiplied by both coverages. The adsorbate's atoms vibrate harmonically on a rigid slab, with imaginary modes and those under 50 cm⁻¹ raised to that, which understates the entropy of what is loosely bound.", "°C": [200, 300, 400], "forward": {"rev-vdW-DF2_zero_point_change_to_the_top_eV": -0.17, "rev-vdW-DF2_prefactor_over_the_top_at_300_°C_per_s": "3.2e+12", "log10_rate_constant_per_s": {"rev-vdW-DF2": [4.5, 5.9, 7.0], "r²SCAN+rVV10": [2.9, 4.7, 5.9], "optB88-vdW": [3.9, 5.5, 6.6], "RPBE": [4.0, 5.5, 6.6], "range": [1.6, 1.2, 1.1], "range_without_RPBE": [1.6, 1.2, 1.1]}}, "backward": {"rev-vdW-DF2_zero_point_change_to_the_top_eV": -0.11, "rev-vdW-DF2_prefactor_over_the_top_at_300_°C_per_s": "9.1e+10", "log10_rate_constant_per_s": {"rev-vdW-DF2": [1.0, 2.7, 3.9], "r²SCAN+rVV10": [0.2, 2.0, 3.3], "optB88-vdW": [0.5, 2.2, 3.5], "RPBE": [-1.5, 0.6, 2.1], "range": [2.5, 2.1, 1.8], "range_without_RPBE": [0.8, 0.7, 0.6]}}}, "in_rev-vdW-DF2": {"apart": {"CH3CH(CH3)NC(CH3)N*": "N to 3 Cu; N to 1 Cu", "O*": "O to 3 Cu", "CH3C(CH3)NC(CH3)N*": "N to 3 Cu", "OH*": "O to 3 Cu"}, "along_the_path": {"before": {"eV_against_the_top_on_the_structures_mesh": -0.81, "parting_C8–H9_Å": 1.1, "forming_H9–O18_Å": 2.69, "bonded": "N to 3 Cu; N to 1 Cu; O to 3 Cu"}, "top": {"eV_against_the_top_on_the_structures_mesh": 0.0, "parting_C8–H9_Å": 1.38, "forming_H9–O18_Å": 1.21, "bonded": "N to 3 Cu; N to 1 Cu; O to 3 Cu"}, "after": {"eV_against_the_top_on_the_structures_mesh": -0.79, "parting_C8–H9_Å": 3.32, "forming_H9–O18_Å": 0.97, "bonded": "N to 3 Cu; N to 1 Cu; O to 3 Cu"}}, "at_the_top": {"bonds_to_the_slab_Å": {"N6–Cu(s)": [1.95, 1.95, 1.96], "N7–Cu(s)": [2.07], "O18–Cu(s)": [1.95, 1.97, 2.04]}, "own_bonds_Å": {"C1–C5": 1.51, "C5–N6": 1.34, "C5–N7": 1.35, "N7–C8": 1.4, "C8–H9": 1.38, "C8–C10": 1.51, "C8–C14": 1.52, "H9–O18": 1.21}, "bader_charge_e": -1.5, "bader_charges_e": {"C1": 0.03, "C5": 0.98, "N6": -1.19, "N7": -1.12, "C8": 0.29, "C10": 0.02, "C14": 0.03, "O18": -1.01}, "work_function_eV": {"clean": 5.02, "with_it": 4.03}, "d_band_centre_of_the_bonded_atoms_when_clean_eV": -2.44, "largest_move_of_a_slab_atom_Å": 0.23, "wavenumbers_cm-1": "1363i 52 72 111 130 162 173 179 206 245 253 301 304 308 336 360 424 454 519 542 583 671 773 873 913 955 987 1001 1033 1090 1147 1200 1218 1278 1296 1338 1341 1352 1365 1408 1415 1424 1426 1440 1452 2884 2918 2928 2946 2979 3003 3008 3015 3047", "structure_Å": "C1 0.00 0.00 3.66; H2 0.96 -0.42 4.00; H3 -0.71 -0.83 3.58; H4 -0.36 0.71 4.41; C5 0.14 0.63 2.30; N6 0.01 -0.17 1.23; N7 0.28 1.96 2.12; C8 0.86 2.87 3.02; H9 1.75 3.50 2.19; C10 -0.03 4.04 3.39; H11 0.56 4.85 3.85; H12 -0.53 4.45 2.49; H13 -0.82 3.73 4.10; C14 1.81 2.38 4.10; H15 2.45 1.58 3.73; H16 1.29 2.03 5.01; H17 2.45 3.22 4.41; O18 2.43 3.97 1.30; Cu(s) 1.34 0.39 -0.09; Cu(s) -1.39 0.39 -0.03; Cu(s) -0.01 -1.84 0.23; Cu(s) -0.05 2.58 0.17; Cu(s) 2.59 2.54 -0.01; Cu(s) 1.20 4.84 0.04; Cu(s) 3.85 4.84 0.12"}}, "run_times": ["a search for a fragment's poses with the learned potential PET-MAD (81 atoms): 694 s on 16 vCPUs (AMD EPYC).", "a search for a step's saddles with the learned potential PET-MAD (82 atoms): 1,647 s on 16 vCPUs (Intel Xeon).", "rev-vdW-DF2 search for a saddle and its ends in our DFT code, with the learned potential PET-MAD choosing the steps (82 atoms): 770 s on 16 vCPUs (AMD EPYC).", "rev-vdW-DF2 relaxation of a slab in our DFT code (64 atoms): 33 s on 16 vCPUs (AMD EPYC).", "rev-vdW-DF2 single point on a slab in our DFT code, with a search for lower electronic states, 3 runs (64 to 82 atoms): 22 to 509 s each on 16 vCPUs (AMD EPYC).", "r²SCAN+rVV10 single point on a slab in our DFT code, with a search for lower electronic states, 2 runs (64 to 82 atoms): 210 to 378 s each on 16 vCPUs (AMD EPYC, Intel Xeon).", "optB88-vdW single point on a slab in our DFT code, with a search for lower electronic states, 2 runs (64 to 82 atoms): 73 to 150 s each on 16 vCPUs (Intel Xeon).", "RPBE single point on a slab in our DFT code, with a search for lower electronic states, 2 runs (64 to 82 atoms): 50 to 61 s each on 16 vCPUs (AMD EPYC).", "searches for saddles and their ends with a learned potential, and not DFT (82 atoms): 30 s on one shared H100.", "rev-vdW-DF2 force constants of an adsorbate by finite differences in our DFT code, 3 runs (82 atoms): 636 to 1,123 s each on 16 vCPUs (AMD EPYC, Intel Xeon)."]}